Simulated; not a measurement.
{"formula": "ZnBeS2", "space_group": "Cm", "property": "Seebeck coefficient against doping and temperature", "of": {"carriers": "electrons"}, "method": {"name": "Boltzmann equation at a constant relaxation time, on HSE06's bands with spin–orbit coupling, as our own script fitted them to its levels and r²SCAN's", "program": "The DFT code and BoltzTraP2 26.3.1", "known_error": "In our only tests with gaps over 1 eV in r²SCAN, on three oxides and TiCoSb, whose gaps reach 2.2 eV, it fell short of all 14 measured coefficients, typically by a third."}, "notes": ["BoltzTraP2 interpolated the bands from 584 k-points that symmetry leaves distinct, and misses further points near the edges by about 1 meV.", "Each mass is that of one parabolic band with as many electrons and the same conductivity or Seebeck coefficient.", "The values without an axis are for grains of all orientations side by side. In so low a symmetry the axes are the conductivity's principal ones, which are found anew at each doping and temperature.", "While one sign of carrier conducts, the coefficient depends on how the relaxation time changes with energy, and not on its length. The second set of values has scattering in proportion to the density of states, which in doped crystals missed measurements by more, nearly always falling short, and sometimes had the wrong sign.", "The highest power factor is sought among the dopings of 10¹⁷ to 10²¹ per cm³ that give the coefficient the carriers' own sign, and leave the Fermi level within 0.5 eV of the gap.", "Doping only moves the Fermi level in the static crystal's bands, which is crude at 10²¹ per cm³. Phonon drag and polarons are left out, and whether the crystal can be so doped or so heated isn't calculated.", "The remaining notes are on the crystal's structure and ground state.", "The gap in r²SCAN is typically 20 to 30% too narrow, by our tests."], "structure": {"cell": {"a": 11.983, "b": 3.611, "c": 6.317, "beta": 99.55}, "sites": [["Zn", "2a", 0, 0, 0], ["Zn", "2a", 0.2434, 0, 0.7345], ["Be", "2a", 0.4926, 0, 0.4851], ["Be", "2a", 0.7488, 0, 0.2483], ["S", "2a", 0.1962, 0, 0.0763], ["S", "2a", 0.4392, 0, 0.7849], ["S", "2a", 0.6717, 0, 0.5272], ["S", "2a", 0.9284, 0, 0.3209]], "relaxed_in": "r²SCAN", "starting_structure": "a calculated one from the Alexandria database"}, "values": {"net_doping_per_cm3": [1e+18, 1e+19, 1e+20, 1e+21], "seebeck_coefficient_microvolt_per_K": {"300 K": [-468, -276, -117, -30], "600 K": [-573, -376, -192, -58], "900 K": [-630, -433, -241, -86]}, "seebeck_coefficient_with_scattering_by_density_of_states_microvolt_per_K": {"300 K": [-396, -208, -75, -14], "600 K": [-505, -310, -139, -29], "900 K": [-567, -370, -185, -45]}, "seebeck_coefficient_by_axis_microvolt_per_K": {"best conducting": {"300 K": [-460, -268, -110, -32], "600 K": [-565, -368, -187, -63], "900 K": [-626, -429, -240, -91]}, "second": {"300 K": [-474, -282, -121, -31], "600 K": [-578, -381, -195, -61], "900 K": [-635, -437, -245, -91]}, "third": {"300 K": [-475, -283, -121, -26], "600 K": [-577, -380, -193, -50], "900 K": [-630, -432, -239, -74]}}, "conductivity_over_relaxation_time_1e18_per_ohm_m_s": {"300 K": [0.068, 0.68, 6.5, 58], "600 K": [0.065, 0.65, 6.4, 56], "900 K": [0.062, 0.62, 6.1, 55]}, "conductivity_over_relaxation_time_by_axis_1e18_per_ohm_m_s": {"best conducting": {"300 K": [0.082, 0.8, 7.2, 61], "600 K": [0.072, 0.72, 6.8, 60], "900 K": [0.067, 0.67, 6.5, 59]}, "second": {"300 K": [0.063, 0.63, 6.4, 59], "600 K": [0.063, 0.63, 6.3, 58], "900 K": [0.062, 0.62, 6.2, 57]}, "third": {"300 K": [0.06, 0.6, 6.1, 53], "600 K": [0.06, 0.6, 6.0, 51], "900 K": [0.058, 0.58, 5.7, 48]}}, "fermi_level_above_the_conduction_band_bottom_eV": {"300 K": [-0.07, -0.01, 0.09, 0.36], "600 K": [-0.21, -0.08, 0.06, 0.35], "900 K": [-0.36, -0.18, 0.01, 0.34]}, "conductivity_mass_in_electron_masses": {"300 K": [0.41, 0.41, 0.43, 0.49], "600 K": [0.43, 0.43, 0.44, 0.5], "900 K": [0.45, 0.45, 0.46, 0.51]}, "seebeck_mass_in_electron_masses": {"300 K": [0.82, 0.84, 0.94, 0.99], "600 K": [0.93, 0.93, 0.96, 0.99], "900 K": [0.96, 0.96, 0.98, 1.0]}, "highest_power_factor_over_relaxation_time_1e10_W_per_m_K2_s": {"300 K": 9.0, "600 K": 26, "900 K": 46}, "doping_at_that_power_factor_per_cm3": {"300 K": 1e+20, "600 K": 3e+20, "900 K": 4e+20}, "seebeck_coefficient_at_that_power_factor_microvolt_per_K": {"300 K": -117, "600 K": -129, "900 K": -137}, "gap_of_these_bands_eV": 4.07}, "ground_state": {"method": "r²SCAN", "program": "dft", "energy_above_hull_meV_per_atom": 23, "magnetic_order": "none"}, "notes_on_the_results": {"notes": ["The bands are r²SCAN's, corrected by a fit to HSE06's own levels at 61 k-points. Near the edges the fit misses a point that is left out of it by about 4 meV, on average.", "The bands have a gap of 4.07 eV, against a gap of 3.49 eV in r²SCAN with spin–orbit coupling.", "Within 0.3 eV of their bottom, the conduction bands have minima at the zone-boundary point k = (0.5, 0.5, −0.5) (2 valleys) and at the zone-boundary point k = (1, 0, 0) (one valley, 0.05 eV higher). Here k is in the reciprocal axes of the conventional cell. Valleys with a barrier of under 15 meV between them count as one."]}, "run_times": {"this_property": ["r²SCAN+SOC single point with band energies, 8 runs (8 atoms, 80 k-points): from 6 s (bands at 13 k-points) to 30 s (bands at 127 k-points) on 16 vCPUs, summing to 1.8 min.", "Gaussian-process model of a hybrid's correction to the bands, 3 runs: 2 to 4 s each on 4 vCPUs (Intel Xeon), summing to 9 s.", "HSE06+SOC single point with band energies, 2 runs (8 atoms, 36 k-points, light settings): 52 s (bands at 20 k-points) and 57 s (bands at 28 k-points) on 16 vCPUs (AMD EPYC).", "BoltzTraP2, band interpolation and Boltzmann transport (8 atoms, 16 bands, 584 irreducible k-points): 9 s on 4 vCPUs (Intel Xeon).", "BoltzTraP2, band interpolation and search for valleys (8 atoms, 16 bands, 584 irreducible k-points): 6 s on 4 vCPUs (Intel Xeon).", "Together these used 59 vCPU-minutes."]}}